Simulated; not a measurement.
{"formula": "Ba2AlNbO6", "space_group": "Fm-3m", "property": "lattice thermal conductivity", "of": {"temperature_K": 300}, "method": {"name": "the phonons' Boltzmann equation with three-phonon, four-phonon and isotope scattering, and wave-like tunnelling between branches, on forces from r²SCAN", "program": "The DFT code, phono3py 4.13 and FourPhonon 1.3, with our own scripts for the force constants", "known_error": "In our test of r²SCAN near 300 K on 44 crystals that are bonded in three dimensions, it lay typically 13% above single crystals' measured values and 50% above polycrystals', and one in ten was off by a factor of 2."}, "notes": ["The crystal is taken as perfectly ordered, and any mixing of its elements on one kind of site, as in a solid solution, would usually lower the conductivity, and greatly if their masses differ widely.", "The conductivity is a mean over directions, for the perfect lattice as it is at 0 K, whether or not that survives to this temperature.", "The force constants were fitted to the forces in 52 randomly displaced supercells, with Born charges found by perturbation theory with r²SCAN.", "The strongest bonds set the cubic forces' share, which says little of a loosely held atom.", "The carriers' medians are weighted by the heat that each mode carries, and that of the free path needn't be the product of the other two. These medians follow whichever modes still carry the heat, so more scattering can raise them.", "Branches are counted from the lowest at each wavevector.", "The phonons' mesh has 729 wavevectors, and a listed mode's share of the heat is that of all its equivalent wavevectors together. The modes nearest Γ also stand for the longer waves that the mesh misses, so their shares, and those of the lowest frequencies, depend on the mesh.", "Tunnelling between branches is in the conductivity, and is left out of the shares of the heat and of the medians.", "Wavevectors q are in the reciprocal axes of the conventional cell.", "The remaining notes are on the crystal's structure and ground state.", "In a wide-gap oxide of Ti, V, Nb, Ta, Mo or W, the gap in r²SCAN is typically 0 to 15% below the measured edge of absorption, by our tests."], "values": {"conductivity_W_per_m_K": 8.6, "isotopically_pure_conductivity_W_per_m_K": 8.7, "conductivity_in_100_nm_grains_W_per_m_K": 5.5, "frequency_below_which_heat_is_carried_in_100_nm_grains_cm-1": {"50%": 101, "90%": 339}, "percent_of_heat_by_the_lowest_three_branches_in_100_nm_grains": 56, "lattice_thermal_diffusivity_mm2_per_s": 3.3, "isochoric_heat_capacity_MJ_per_m3_K": 2.59, "heat_carriers": {"median_free_path_nm": 43, "median_speed_km_per_s": 3.6, "median_lifetime_ps": 10, "percent_of_heat_capacity_that_carries_half_the_heat": 0.63}, "frequency_below_which_heat_is_carried_cm-1": {"50%": 75, "90%": 292}, "percent_of_heat_by_frequency_cm-1": {"0 to 50": 21, "50 to 100": 46, "100 to 150": 10, "150 to 200": 2, "200 to 250": 6, "250 to 300": 5, "300 to 350": 4, "350 to 400": 3, "over 400": 3}, "percent_of_heat_by_branch": {"1": 19, "2": 28, "3": 24, "4": 1, "5": 2, "6": 2, "7 to 30": 23}, "modes_that_carry_the_most_heat": [{"branch": 3, "at": "q = (1/9, 1/9, 1/9)", "equivalent_wavevectors": 8, "frequency_cm-1": 59, "speed_km_per_s": 6.9, "lifetime_ps": 33, "percent_of_heat": 12.4}, {"branch": 2, "at": "q = (2/9, 0, 0)", "equivalent_wavevectors": 6, "frequency_cm-1": 42, "speed_km_per_s": 4.2, "lifetime_ps": 72, "percent_of_heat": 7.0}, {"branch": 1, "at": "q = (2/9, 0, 0)", "equivalent_wavevectors": 6, "frequency_cm-1": 42, "speed_km_per_s": 4.2, "lifetime_ps": 72, "percent_of_heat": 7.0}, {"branch": 2, "at": "q = (2/9, 2/9, 0)", "equivalent_wavevectors": 12, "frequency_cm-1": 57, "speed_km_per_s": 3.8, "lifetime_ps": 46, "percent_of_heat": 6.2}, {"branch": 2, "at": "q = (1/3, 1/9, 1/9)", "equivalent_wavevectors": 24, "frequency_cm-1": 63, "speed_km_per_s": 3.5, "lifetime_ps": 20, "percent_of_heat": 4.1}, {"branch": 3, "at": "q = (1/3, 1/9, 1/9)", "equivalent_wavevectors": 24, "frequency_cm-1": 99, "speed_km_per_s": 5.2, "lifetime_ps": 8.0, "percent_of_heat": 3.7}, {"branch": 3, "at": "q = (2/9, 2/9, 0)", "equivalent_wavevectors": 12, "frequency_cm-1": 89, "speed_km_per_s": 5.8, "lifetime_ps": 10, "percent_of_heat": 3.2}, {"branch": 1, "at": "q = (1/9, 1/9, 1/9)", "equivalent_wavevectors": 8, "frequency_cm-1": 30, "speed_km_per_s": 3.6, "lifetime_ps": 29, "percent_of_heat": 3.0}], "heat_capacity_weighted_anharmonic_linewidth_percent_of_frequency": 1.9, "cubic_forces_at_classical_thermal_displacements_percent_of_harmonic": 13, "four_phonon_percent_of_heat_carrying_phonons_scattering": 4, "tunnelling_percent_of_conductivity": 6}, "structure": {"cell": {"a": 7.976}, "sites": [["Ba", "8c", 0.25, 0.25, 0.25], ["Al", "4a", 0, 0, 0], ["Nb", "4b", 0.5, 0.5, 0.5], ["O", "24e", 0.2476, 0, 0]], "relaxed_in": "r²SCAN", "starting_structure": "a calculated one from the Alexandria database"}, "ground_state": {"method": "r²SCAN", "program": "dft", "energy_above_hull_meV_per_atom": 10, "magnetic_order": "none"}, "notes_on_the_results": {"notes": ["The conductivity would be 5% higher without four-phonon scattering, and unchanged in the relaxation-time approximation.", "Our own correction for the longest sound waves, which phono3py's mesh samples poorly, gives 15% of the conductivity.", "The grains' walls are taken to scatter every phonon. The conductivity in grains includes 0.48 W/(m K) of tunnelling, which was calculated again with the walls' scattering added to the modes' widths.", "Tunnelling isn't calculated again for the mean values without four-phonon scattering and with one isotope of each element, but is held at 0.50 W/(m K).", "By the fitted force constants, the lowest optical mode at Γ is 140 cm⁻¹, with 100% of its kinetic energy on Ba; and the lowest mode of the waves that double the cell, at L, is 99 cm⁻¹, moving the atoms mostly across the wavevector, with 78% of its kinetic energy on Ba and 16% on Nb. A mode can be low because its atoms are heavy, so these shares needn't show which atom is held most loosely.", "A separate calculation of its harmonic spectrum, by frozen waves, found no imaginary mode at its own wavevectors."]}, "run_times": {"this_property": ["Drawing of randomly displaced supercells: 1 s on 4 vCPUs (AMD EPYC).", "r²SCAN single point, 40 runs: from 12 s (30 atoms, 9 k-points) to 29 s (50 atoms, 2×2×2 k-mesh) on 4 vCPUs (AMD EPYC), summing to 14 min.", "r²SCAN single point, 16 runs (50 atoms): from 7 s to 11 s (both of those: 9 k-points) on 16 vCPUs (AMD EPYC), summing to 2.5 min.", "r²SCAN DFPT permittivity and Born charges with their ground state (10 atoms, 4×4×4 k-mesh, further k-points of its own for the field's response): 14 s on 4 vCPUs (AMD EPYC).", "phono3py and FourPhonon, phonon Boltzmann transport with three-phonon scattering and randomly sampled four-phonon processes, after a fit of force constants to given forces (10 atoms, 729 three-phonon q-points): 45 s on 16 vCPUs (AMD EPYC).", "Together these used 1.8 vCPU-hours."]}}